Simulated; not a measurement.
{"formula": "CuCr(PO4)2", "space_group": "P2_1/m", "property": "infrared spectrum", "method": {"name": "PBEsol+U (U = 2.8 eV on Cr and 7 eV on Cu), from the harmonic vibrations at Γ and the Born charges", "program": "dft", "known_error": "In our tests of r²SCAN on 200 measured infrared and Raman lines of 41 crystals, half of the frequencies were within 1.6% and nine in ten within 7%, soft ones worst, but no intensity was compared with a measurement; none of those tests was on a magnet or was in PBEsol+U."}, "notes": ["By symmetry, the optical modes are 22Ag + 14Bg, seen in Raman spectra alone; and 13Au + 20Bu, seen in infrared spectra alone.", "Only a few kinds of bond are examined in naming a mode's motion, so it may also stretch others.", "The lines are at their harmonic, transverse frequencies. Stability away from Γ wasn't calculated. Intensities are areas, averaged over directions and for a mole of the formula as it's written. A relative one has the largest as 100, and is null where symmetry forbids the line. Brackets give the direction of the field that is absorbed. Only the main shares of the kinetic energy are given.", "The remaining notes are on the crystal's structure and ground state.", "r²SCAN binds monovalent Cu in oxides too weakly against divalent Cu and the metal, by about 0.1 eV for each Cu atom in our test against measurement. So it makes Cu₂O unstable against CuO and Cu, though the real one is stable.", "r²SCAN+U can choose the wrong magnetic order, or give one to a crystal that really has none."], "caution": "Some of these results are doubtful; see the notes after them.", "values": {"infrared_active_lines": 33, "strongest_line_cm-1": null}, "structure": {"cell": {"a": 4.685, "b": 5.635, "c": 9.642, "beta": 90.91}, "sites": [["Cu", "2e", 0.0656, 0.25, 0.2275], ["Cr", "2e", 0.4437, 0.25, 0.7292], ["P", "2e", 0.6113, 0.25, 0.4119], ["P", "2e", 0.881, 0.25, 0.9124], ["O", "2e", 0.197, 0.25, 0.8846], ["O", "2e", 0.2903, 0.25, 0.3916], ["O", "2e", 0.68, 0.25, 0.5664], ["O", "2e", 0.8244, 0.25, 0.0656], ["O", "4f", 0.2815, 0.5409, 0.1641], ["O", "4f", 0.2413, 0.5353, 0.6618]], "relaxed_in": "r²SCAN+U (U = 1 eV on Cr)", "starting_structure": "a calculated one from the Alexandria database"}, "ground_state": {"method": "r²SCAN+U", "program": "dft", "energy_above_hull_meV_per_atom": 53, "magnetic_order": "antiferromagnetic"}, "notes_on_the_results": {"notes": ["In r²SCAN+U the gap is under 0.3 eV, so the crystal was relaxed again in PBEsol+U, with a U of 2.8 eV on Cr and 7 eV on Cu. These results are for that crystal, and the structure that is given is the one from which it began. The new cell is 3.3% larger, and its gap on the k-mesh is 0.22 eV. In PBEsol+U the least direct gap is only 0.21 eV, under our limit of 0.3 eV, below which the response to a field may not be converged. So the spectrum's numbers are only as calculated, and none but the number of lines counts as a value.", "The second strongest line, at 1132 cm⁻¹, is 93% as strong as the strongest, so a small error could make them change places.", "The Born charges, as means over directions and each element's atoms, are 2.64 for Cu, 4.04 for Cr, 3.74 for P and −1.77 for O. A line's dipole needn't follow from the mean Born charges, since their principal values run from 3.19 to 4.79 for Cr, from 0.68 to 7.80 for P and from −5.95 to −0.29 for O.", "The highest longitudinal wave lies at 1198 cm⁻¹.", "The remaining notes are on the crystal's structure and ground state.", "The crystal's relaxation moved far from the starting structure.", "The crystal has moments on Cu, which has no U, and in our tests on such compounds so narrow a gap in r²SCAN+U was typically a seventh of HSE06's."]}, "run_times": {"this_property": ["PBEsol+U single point, 8 runs (48 atoms, spin-polarised): from 16 s (20 k-points) to 45 s (84 k-points) on 16 vCPUs (Intel Xeon), summing to 3.9 min.", "PBEsol+U search for the lowest filling of the orbitals (48 atoms, 9 k-points, spin-polarised, light settings): 6.1 min on 4 vCPUs (Intel Xeon).", "PBEsol+U relaxation (48 atoms, 40 k-points, spin-polarised, 9 steps): 87 s on 16 vCPUs (Intel Xeon).", "PBEsol+U single point with band energies, 2 runs (48 atoms, 84 k-points, spin-polarised): 36 s (bands at 26 k-points) and 2.1 min (bands at 89 k-points) on 16 vCPUs (Intel Xeon).", "PBEsol+U DFPT Γ-point phonons, permittivity and Born charges with their ground state (48 atoms, 84 k-points, further k-points of its own for the field's response, spin-polarised): 39 min on 16 vCPUs (Intel Xeon).", "Together these used 13 vCPU-hours."]}}